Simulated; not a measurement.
{"formula": "Ti4Co5Ni", "space_group": "P4/mmm", "property": "magnetic ground state among collinear orders", "method": {"name": "r²SCAN", "program": "dft", "known_error": "On metals of V to Ni other than oxides and halides in our tests, it told rightly whether a magnet has a net moment or is an antiferromagnet in 82 of 96, made strong magnets' net moments 14% too large on average, and gave moments to 13 of 22 that have no magnetic order. Its competing phases and elements may have used any of our builds. Put on one zero, their energies agreed within 0.13 meV per atom in nine of ten, but about one magnetic run in fifty ended in another state."}, "notes": ["The moments are spins alone, and a site's is that within a sphere whose radius is about 0.4 of its atom's shortest bond.", "A label such as Ti1 counts that element's sites, in the structure's order.", "The polarisation is averaged over about 0.1 eV.", "Moments that are too large can reverse the polarisation's sign, as they do in iron.", "r²SCAN puts the magnetic metals Cr, Fe and Co too low in energy beside many of their compounds, so one that has been made can seem unstable, most of all where that element is among its competing phases.", "In our tests r²SCAN made most magnetic metals' net moments too large, a few by over half. A weak moment can be several times too large, and even a large one may not be real."], "caution": "Some of these results are doubtful; see the notes after them.", "values": {"magnetic_order": "ferrimagnetic", "kind_of_order_is_decided_in_this_method": false, "net_moment_μB_per_formula_unit": 3.43, "magnetisation_T": 0.31, "site_moments_μB": {"Ti1": -0.32, "Ti2": [0.12, -0.32], "Co1": 1.44, "Co2": [1.39, 1.32], "Co3": [1.61, -1.41], "Ni": 0.72}, "spin_polarisation_at_fermi_level_percent": 8, "list_of_orders": [{"order": "the ground state's order (spins opposed in half of the Co3–Ni pairs at 2.48 Å, half of the Co2–Co3 pairs at 2.93 Å and none of the Co1–Co2 pairs at 2.98 Å)", "energy_meV_per_magnetic_atom": -6.2}, {"order": "spins opposed in half of the Co3–Ni pairs at 2.48 Å, none of the Co2–Co3 pairs at 2.93 Å and none of the Co1–Co2 pairs at 2.98 Å", "energy_meV_per_magnetic_atom": -6.1}, {"order": "parallel spins", "energy_meV_per_magnetic_atom": 0}]}, "structure": {"cell": {"a": 2.989, "c": 14.341}, "sites": [["Ti", "2g", 0, 0, 0.1046], ["Ti", "2g", 0, 0, 0.314], ["Co", "1c", 0.5, 0.5, 0], ["Co", "2h", 0.5, 0.5, 0.2081], ["Co", "2h", 0.5, 0.5, 0.4095], ["Ni", "1b", 0, 0, 0.5]], "relaxed_in": "r²SCAN", "starting_structure": "a calculated one from the Materials Project"}, "ground_state": {"method": "r²SCAN", "program": "dft", "energy_above_hull_meV_per_atom": 61}, "notes_on_the_results": {"notes": ["By their coarse meshes of k-points, the list's energies can be several meV off.", "The magnetic order is undecided, since the lowest states are too close to rank with confidence. One of them has opposed spins and no net moment, and the values are for another. Spins are opposed in half of the Co3–Ni pairs at 2.48 Å and in all of the Co3–Co3 pairs at 2.59 Å.", "This is the lowest state found from 29 collinear starts. The list's distances and energies, per Co or Ni atom, are from rougher runs with fewer k-points, on the structure relaxed from parallel spins. With the two compared states relaxed and with the full k-points, this state lies 12.5 meV per Co or Ni atom below parallel spins. The list leaves out further states, from +12.7 up.", "In its magnetic order, a distortion shifts atoms by up to 0.03 Å, which is averaged out in the structure that is given."]}}